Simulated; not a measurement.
{"formula": "Cu2HgSnS4", "space_group": "I-42m", "property": "point defect", "of": {"defect": "Mg on Cu's site"}, "method": {"name": "HSE06 supercell at one k-point, with the atoms held where r²SCAN left them after a search in PBEsol, and corrected for its size", "program": "VASP 6.6.1, with our DFT code for the band gap and the permittivities, and pydefect 0.10.1 for the correction", "known_error": "Twenty donors' levels were 0.13 eV from measured ones on average, but the eight deeper than 0.1 eV were 0.3 off and the worst 1.2; those tests had no host whose gap r²SCAN closes."}, "notes": ["Charges from +1 to −1 were calculated, in a supercell of 48 atoms whose images lie 10.4 Å apart. There, at one mean-value k-point, away from Γ, VASP relaxed eight defect structures with PBEsol, and then, with r²SCAN, the best at each charge that the defect held. A relaxation stops, often at its first step in the second functional, once it is predicted to gain under 4 meV more in the first or 8 meV in the second, and that gain is counted. One that runs out of steps may have up to 50 meV left. The size correction (after Kumagai and Oba) uses a static permittivity of 18.3 to 18.4 by axis, from our DFT code's perturbation theory with r²SCAN. That functional gives this crystal next to no gap, so the permittivity is a rough one, from a coarse k-mesh that avoids the points of high symmetry.", "A shallow level's depth isn't the hybrid's own, since the model takes its mass and permittivity from the study in r²SCAN.", "The remaining notes are on the crystal's structure and ground state.", "r²SCAN puts Cu's and Ag's filled d levels too high, so such a compound's gap is typically 0.6 to 1.1 eV too narrow, and can close."], "caution": "Some of these results are doubtful; see the notes after them.", "values": {"host_band_gap_eV": 0.69, "stable_charges": [1, 0], "transition_levels": [{"charges": "+1/0", "above_valence_band_eV": 0.69, "below_conduction_band_eV": 0.0, "kind": "shallow donor"}]}, "structure": {"cell": {"a": 5.587, "c": 10.934}, "sites": [["Cu", "4d", 0, 0.5, 0.25], ["Hg", "2a", 0, 0, 0], ["Sn", "2b", 0, 0, 0.5], ["S", "8i", 0.2399, 0.2399, 0.3588]], "relaxed_in": "r²SCAN", "starting_structure": "a calculated one from the Materials Project"}, "ground_state": {"method": "r²SCAN", "program": "our DFT code", "energy_above_hull_meV_per_atom": 6, "magnetic_order": "none"}, "notes_on_the_results": {"notes": ["VASP then ran HSE06 on two of the defect's structures and on the perfect cell, with the atoms held. Those are the states that were stable in r²SCAN or might become so, and the hybrid hasn't tested any other charge. The valence-band top is the perfect cell's highest level, moved by r²SCAN's step from its k-point to the true top, and the gap of 0.7 eV is HSE06's by our DFT code. Spin–orbit coupling is left out, and may narrow that gap by up to a few tenths of an eV.", "As the Fermi level rises through the gap, the defect's charge goes from +1 to 0. (+1/0) is shallow: no deeper state of its electron was found, and a hydrogen-like model with a calculated band mass of 0.088 free-electron masses binds it by under 0.01 eV. No negative state was found to be stable in the gap.", "Counting from the valence-band top, the study from r²SCAN's energies, in the same gap, has (+1/0) shallow, under 0.01 eV from the conduction-band bottom by a hydrogen-like model.", "At a charge of +1, it has 4 S at 2.43 Å, where Cu had 4 S at 2.31 Å.", "In HSE06 some of the charge is in a band at a charge of 0, so that state is left out.", "These further numbers aren't settled. A state at a charge of 0 isn't counted, since some of the charge is in a band. If it is counted, then by HSE06's own states, at +1 and 0, (+1/0) lies 0.89 eV inside the conduction band. The energy of so spread an electron depends on the cell. At its one k-point, the perfect crystal's lowest empty level lies 1.09 eV above the conduction-band bottom, and the electron gains up to 0.13 eV by exchange with itself.", "A DX centre isn't ruled out, since the search has missed that deep state of charge −1 in other such donors. With so narrow a gap in r²SCAN the bands are far from parabolic, so the band mass is rough, and so is a shallow level's depth. Only the nearest neighbours are listed, so longer bonds may be left out.", "In r²SCAN the crystal's bands meet or nearly do, so its step to the valence-band top is rough."]}, "run_times": {"this_property": ["Our DFT code, r²SCAN single point (8 atoms, 75 k-points): 6 s on 4 vCPUs (AMD EPYC).", "Our DFT code, HSE06 single point with band energies, 2 runs (8 atoms, 5×5×5 k-mesh): 45 s (bands at 1 k-point) and 64 s (bands at 3 k-points) on 16 vCPUs (AMD EPYC).", "Our DFT code, HSE06 single point (8 atoms, 5×5×5 k-mesh): 38 s on 16 vCPUs (AMD EPYC).", "Our DFT code, r²SCAN single point with band energies (8 atoms, 147 k-points, bands at 4 k-points): 13 s on 4 vCPUs (Intel Xeon).", "Our DFT code, r²SCAN DFPT permittivity and Born charges with their ground state (8 atoms, 75 k-points): 9.5 min on 4 vCPUs (AMD EPYC).", "Our DFT code, r²SCAN DFPT Γ-point phonons with their ground state (8 atoms, 75 k-points): 7.8 min on 16 vCPUs (AMD EPYC).", "pydefect, finite-size charge corrections, 9 runs: 2 to 3 s each on 4 vCPUs (AMD EPYC), summing to 19 s.", "Its runs, timed or not, include those on the perfect crystal, and the semilocal search for the defect's structures."]}}